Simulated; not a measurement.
{"formula": "Ti6Ir5Pt", "space_group": "C2/m", "property": "Bader charges", "method": {"name": "r²SCAN, with Bader's analysis of the density", "program": "our DFT code", "known_error": "In our tests on over 100 crystals, our DFT code's and VASP's mean charges of an element differed by 0.01 e in the median, and by about 0.3 e at most, in perchlorates, where our DFT code's match a calculation with all the electrons."}, "notes": ["Sites are numbered by element in the order of the structure's list, and are given only where an element's atoms differ by 0.05 e or more.", "A Bader charge is not an oxidation state: in a salt it's usually smaller, and in an alloy it also counts how the atoms share the space.", "Our own script averages the atoms' charges, and gives any maximum of the density on a bond between two like atoms of a non-metal or metalloid to those atoms.", "Electrons between the atoms, as in an electride, count as an atom's unless the density has a maximum there.", "The values leave out spin–orbit coupling.", "The remaining notes are on the crystal's structure and ground state.", "r²SCAN can give a metal moments that are too large, or that the real one lacks, and can choose the wrong order."], "structure": {"cell": {"a": 13.534, "b": 5.881, "c": 4.559, "beta": 98.48}, "sites": [["Ti", "4g", 0, 0.2451, 0], ["Ti", "8j", 0.1638, 0.2475, 0.7021], ["Ir", "2c", 0, 0, 0.5], ["Ir", "4i", 0.1741, 0, 0.2072], ["Ir", "4i", 0.328, 0, 0.7953], ["Pt", "2d", 0, 0.5, 0.5]], "relaxed_in": "r²SCAN", "starting_structure": "a calculated one from the Alexandria database"}, "values": {"mean_charges_e": {"Ti": 1.5, "Ir": -1.51, "Pt": -1.46}, "charges_of_unlike_sites_e": {"Ti1": 1.42, "Ti2": 1.54}, "mean_basin_volumes_Å3": {"Ti": 9.1, "Ir": 20.9, "Pt": 20.6}}, "ground_state": {"method": "r²SCAN", "program": "our DFT code", "energy_above_hull_meV_per_atom": 23, "magnetic_order": "antiferromagnetic"}, "run_times": {"this_property": ["Our DFT code, r²SCAN single point with Bader charges (24 atoms, 288 k-points, spin-polarised): 3.3 min on 16 vCPUs (AMD EPYC)."]}}